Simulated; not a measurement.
{"formula": "Ba5(BO3)3F", "space_group": "Pnma", "property": "electric field gradients and quadrupole couplings", "method": {"name": "r²SCAN", "program": "dft", "known_error": "In our tests on 74 crystals, 83 quadrupole couplings of various elements lay typically 10% from the measured ones, and within 25% four times in five, though small ones can be far off."}, "notes": ["The gradients are for atoms at rest. Vzz is the tensor's principal value of largest size. A coupling is the size of eQVzz/h, for the isotope's tabulated quadrupole moment Q (Stone, IAEA, INDC(NDS)-0833, 2021). A site's number counts its element's sites in the structure's order.", "The remaining notes are on the crystal's structure and ground state.", "The gap in r²SCAN is typically 20 to 30% too narrow, by our tests."], "caution": "Some of these results are doubtful; see the notes after them.", "values": {"sites": {"Ba1": {"Vzz_1e21_V_per_m2": -5.53, "asymmetry": 0.64, "isotope": "137Ba", "quadrupole_coupling_size_MHz": 31.5, "highest_NQR_line_MHz": 16.8}, "Ba2": {"Vzz_1e21_V_per_m2": -8.99, "asymmetry": 0.54, "isotope": "137Ba", "quadrupole_coupling_size_MHz": 51.3, "highest_NQR_line_MHz": 26.9}, "Ba3": {"Vzz_1e21_V_per_m2": -10.6, "asymmetry": 0.71, "isotope": "137Ba", "quadrupole_coupling_size_MHz": 60.4, "highest_NQR_line_MHz": 32.7}, "B1": {"Vzz_1e21_V_per_m2": 2.57, "asymmetry": 0.09, "Vzz_axis": "along b", "isotope": "11B", "quadrupole_coupling_size_MHz": 2.53, "highest_NQR_line_MHz": 1.26}, "B2": {"Vzz_1e21_V_per_m2": 2.62, "asymmetry": 0.02, "Vzz_axis": "at 90° to its shortest bond (to O)", "isotope": "11B", "quadrupole_coupling_size_MHz": 2.57, "highest_NQR_line_MHz": 1.29}, "O1": {"Vzz_1e21_V_per_m2": -6.08, "asymmetry": 0.28, "isotope": "17O", "quadrupole_coupling_size_MHz": 3.76, "highest_NQR_line_MHz": 1.11}, "O2": {"Vzz_1e21_V_per_m2": -6.28, "asymmetry": 0.52, "isotope": "17O", "quadrupole_coupling_size_MHz": 3.88, "highest_NQR_line_MHz": 1.11}, "O3": {"Vzz_1e21_V_per_m2": -5.85, "asymmetry": 0.36, "isotope": "17O", "quadrupole_coupling_size_MHz": 3.62, "highest_NQR_line_MHz": 1.06}, "O4": {"Vzz_1e21_V_per_m2": -5.62, "asymmetry": 0.59, "isotope": "17O", "quadrupole_coupling_size_MHz": 3.48, "highest_NQR_line_MHz": 0.984}, "O5": {"Vzz_1e21_V_per_m2": -6.13, "asymmetry": 0.5, "isotope": "17O", "quadrupole_coupling_size_MHz": 3.8, "highest_NQR_line_MHz": 1.09}, "O6": {"Vzz_1e21_V_per_m2": -5.72, "asymmetry": 0.62, "isotope": "17O", "quadrupole_coupling_size_MHz": 3.54, "highest_NQR_line_MHz": 0.997}, "F": {"Vzz_1e21_V_per_m2": -0.77, "asymmetry": 0.94}}}, "structure": {"cell": {"a": 7.634, "b": 14.835, "c": 10.304}, "sites": [["Ba", "4c", 0.2125, 0.25, 0.021], ["Ba", "8d", 0.0258, 0.6103, 0.2525], ["Ba", "8d", 0.2463, 0.1194, 0.3739], ["B", "4c", 0.2212, 0.25, 0.6145], ["B", "8d", 0.1986, 0.0403, 0.0602], ["O", "4c", 0.067, 0.25, 0.5452], ["O", "4c", 0.2194, 0.25, 0.7493], ["O", "4c", 0.3801, 0.25, 0.5507], ["O", "8d", 0.0919, 0.0892, 0.1429], ["O", "8d", 0.2211, 0.0374, 0.6048], ["O", "8d", 0.2252, 0.0681, 0.9332], ["F", "4c", 0.3958, 0.25, 0.2356]], "relaxed_in": "r²SCAN", "starting_structure": "a measured one from the Crystallography Open Database"}, "ground_state": {"method": "r²SCAN", "program": "dft", "energy_above_hull_meV_per_atom": 0, "magnetic_order": "none"}, "notes_on_the_results": {"notes": ["By Löwdin's projections, B1's p orbital along the axis of Vzz holds 0.58 electrons, and the two across it 0.66 each on average; B2's p orbital along the axis of Vzz holds 0.57 electrons, and the two across it 0.65 each on average. These counts move charge from anions to cations, so they compare only between sites with like neighbours, and to about 0.03 electron. In our tests an imbalance of under 0.2 electron followed the gradient poorly.", "Where the asymmetry is near 1, Vzz's sign and axis say little."]}, "run_times": {"this_property": ["r²SCAN single point with electric field gradients (72 atoms, 36 k-points): 41 s on 16 vCPUs (AMD EPYC).", "r²SCAN single point (72 atoms, 36 k-points): 57 s on 16 vCPUs (AMD EPYC).", "Together these used 26 vCPU-minutes."]}}